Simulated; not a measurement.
{"material": "amorphous As₃₀Te₂₆S₂₄Se₂₀", "nominal_atomic_percent": {"As": 30.0, "S": 24.0, "Se": 20.0, "Te": 26.0}, "how_its_cells_were_made": "A learned potential (a NEP) cooled 6 melts of about 100 atoms (starting temperature 1200 K) at 0.7 K/ps, under 0.3 GPa, and another, PET-MAD, annealed them. VASP, in r²SCAN+rVV10 without spin, then relaxed each glass's atoms and volume at 0 K. The melts were cooled under a load, which was chosen to bring six trial glasses near their measured densities. So fast a quench leaves more disorder than a real glass has, and the composition may really crystallise or unmix.", "cell": "Number 5 of 6. One cell's values scatter about the glass's.", "atoms_in_the_cell": {"As": 30, "S": 24, "Se": 20, "Te": 26}, "structure": {"method": "A learned potential's quench, last relaxed in r²SCAN+rVV10 by our DFT code.", "cubic_cell_side_angstrom": 14.443, "positions_angstrom": {"As": [[11.01, 0.05, 8.9], [4.44, 2.04, 2.18], [8.63, 1.41, 10.5], [0.84, 11.07, 12.63], [9.3, 0.59, 3.34], [4.25, 3.27, 13.07], [11.64, 11.76, 6.0], [4.25, 11.03, 13.58], [5.93, 5.42, 7.33], [12.26, 9.74, 14.25], [7.78, 8.46, 1.77], [3.09, 12.65, 9.28], [1.77, 7.01, 10.57], [3.87, 4.7, 4.78], [5.13, 9.72, 8.82], [0.27, 10.07, 5.15], [11.54, 5.11, 13.5], [9.27, 11.62, 5.03], [6.08, 3.7, 10.53], [11.41, 12.3, 1.96], [10.83, 11.14, 9.29], [12.81, 5.8, 5.84], [10.5, 4.02, 3.19], [5.75, 2.01, 6.19], [1.35, 5.26, 7.41], [8.75, 5.88, 5.04], [1.64, 9.23, 7.88], [14.13, 14.08, 13.17], [10.81, 1.86, 0.41], [5.1, 0.81, 9.23]], "S": [[7.19, 6.94, 6.3], [9.79, 7.75, 4.55], [3.59, 10.59, 1.27], [10.86, 8.1, 13.81], [10.31, 14.42, 11.08], [2.12, 6.04, 5.41], [12.57, 10.38, 4.45], [2.89, 6.48, 8.68], [14.06, 6.75, 7.51], [10.06, 2.31, 4.64], [0.07, 12.19, 0.01], [11.27, 9.96, 7.39], [3.39, 0.13, 10.58], [13.92, 3.8, 5.59], [12.52, 3.42, 2.44], [1.6, 9.28, 10.13], [9.5, 1.63, 8.37], [9.72, 12.77, 8.17], [6.44, 3.9, 12.76], [3.82, 3.62, 10.87], [11.44, 14.23, 3.13], [7.17, 3.55, 7.17], [3.5, 10.51, 7.47], [14.28, 13.22, 3.92]], "Se": [[10.77, 12.75, 14.08], [11.37, 2.83, 12.72], [1.77, 0.82, 13.75], [4.89, 11.53, 10.44], [8.46, 13.87, 5.31], [0.25, 11.14, 7.33], [6.47, 6.0, 9.76], [13.88, 5.35, 14.07], [3.86, 14.29, 3.02], [9.24, 11.49, 2.62], [1.47, 11.69, 3.84], [11.91, 5.88, 11.22], [2.7, 3.61, 2.93], [3.56, 2.9, 6.46], [4.41, 13.69, 7.52], [7.0, 14.07, 10.2], [13.54, 9.39, 12.29], [9.15, 3.41, 1.23], [0.16, 12.9, 11.11], [7.25, 8.18, 13.89]], "Te": [[1.0, 1.41, 8.61], [4.4, 7.17, 2.66], [5.14, 13.55, 13.7], [3.89, 7.28, 12.18], [3.18, 5.47, 14.09], [5.75, 10.93, 4.76], [1.99, 8.89, 0.49], [6.87, 10.69, 13.58], [13.52, 5.78, 2.1], [8.97, 0.12, 14.11], [9.22, 5.72, 10.64], [0.88, 0.93, 3.75], [13.2, 1.98, 7.07], [12.52, 3.78, 9.53], [14.02, 8.85, 1.83], [6.95, 6.08, 2.46], [6.44, 2.73, 3.73], [7.08, 10.51, 7.2], [9.78, 7.6, 8.75], [10.32, 7.65, 1.93], [4.13, 8.71, 4.94], [8.71, 9.83, 10.2], [0.12, 2.5, 11.04], [6.01, 13.49, 1.86], [0.25, 1.74, 1.15], [10.65, 5.01, 7.08]]}}, "density": {"method": "The volume that VASP's r²SCAN+rVV10 gave after the learned potential's quench.", "known_error": "It was about 4% under the measured density in 32 chalcogenide glasses and films.", "g_per_cm3": 4.36}, "thermal_conductivity": {"method": "Calculated by the harmonic theory of Allen and Feldman, in r²SCAN+rVV10 without spin, by our plane-wave PAW DFT code. That relaxed the cell's atoms again at its volume, to 0.003 eV/Å, and found its force constants by perturbation theory, at 300 eV and Γ. They were interpolated to 4×4×4 wavevectors, with the long-ranged forces of the Born charges. A mode's diffusivity sums its couplings to the others by the heat flux, and we gave that sum's delta function a Gaussian's standard deviation of 0.39 meV, which is four spacings of the lower half of the modes. The modes have Bose–Einstein statistics, and the structure is frozen at every temperature. Anharmonicity, the long free paths of sound waves, any electrons' heat and a film's interfaces are left out.", "known_error": "It usually reads low, and it failed its check on changes. For about 35 chalcogenide glasses and films at room temperature, it gave a median of about 0.75 of the measured value, and 0.6 to 1.15 for eight in ten. Most bulk selenides read about 0.7, as did Ge₂Sb₂Te₅, the best-measured film, while one laboratory's films and two Te-rich glasses mostly read high. It followed the changes among bulk Ge–Ga–Se glasses, but among like tellurides it did worse than assuming none. Other temperatures are unchecked, and many such glasses soften or crystallise below 600 K.", "at_300_k_w_per_m_k": 0.134, "along_x_y_and_z_at_300_k_w_per_m_k": [0.132, 0.139, 0.131], "by_temperature_w_per_m_k": {"100 K": 0.124, "150 K": 0.13, "200 K": 0.132, "250 K": 0.133, "300 K": 0.134, "400 K": 0.135, "500 K": 0.135, "600 K": 0.136}}, "dielectric_response": {"method": "Perturbation theory in r²SCAN+rVV10 by our DFT code, on one shifted k-point, with the ions' part from the harmonic modes at Γ. One soft mode can dominate that part in a cell.", "known_error": "These weren't checked against measurements, and defect levels in a quenched cell's gap can inflate them. In 99 chalcogenide cells the electronic constant was a median 6% above that of a method in VASP, and the static one 9%.", "electronic_dielectric_constant": 9.59, "static_dielectric_constant": 17.3, "mean_born_charges_e": {"As": 1.87, "S": -1.5, "Se": -1.15, "Te": 0.12}}, "run_times": ["r²SCAN+rVV10 relaxation, perturbation theory with a field and Allen–Feldman sums in our DFT code (100 atoms): 1,056 s on 16 vCPUs (AMD EPYC)."]}